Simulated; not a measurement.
{"film": "amorphous InGaZnO₄ of low density (5.53 g/cm³)", "defect": "one H in an oxygen vacancy", "method": "Plane-wave PAW DFT in VASP 6.6.1, with the potentials In_d, Ga_d_GW, Zn, O and H, at 450 eV, in a periodic amorphous cell of about 72 metal atoms, made self-consistent at the one k-point (¼, ¼, ¼). Each run begins with a rough one in PBEsol, which in a charged cell gives a BRMIX warning, as it starts from neutral atoms. Every run is a single point at a structure that r²SCAN relaxed in our DFT code, in a cell that a learned potential had quenched. A defect's structure is a minimum from a search about one site. It needn't be the lowest there, nor its charge the stable one. The cell has one defect for about 100 O, and a uniform background cancels any charge. Its O are matched to the perfect film's by the least movement, which also names any vacant site, and a distance from the defect is from the nearest of that site and its H. r²SCAN and LAK are meta-GGAs, and HSE06 is a screened hybrid. A quadrupole coupling, as NMR sees it, is C_Q = eQV_zz/h, where V_zz is the largest principal value in size of the electric field gradient at the nucleus, with the atoms at rest and no spin. η is that tensor's asymmetry, from 0 to 1, and near 1 the sign of C_Q means little. Q is 2.85783 for ²H, −25.58 for ¹⁷O, 772 for ¹¹⁵In, 107 for ⁷¹Ga and 122 for ⁶⁷Zn, in mb (Pyykkö, Mol. Phys. 116, 1328, 2018), the last good to 8%. The cores are frozen, so their polarisation is left out. The atoms described are any H, any hydroxyl's O, the nearest metal to any H on metal and, where electrons are trapped, the nearby metal or pair of metals whose spheres gain most s electrons in r²SCAN. Beside an H, those must also match the metals that hold the electrons in our DFT code. If that leaves no O or no metal, the most changed one is added, which is that within 4 Å whose 1s level the defect moves most, up or down. In, Ga and Zn count as bonded to O within 2.65, 2.35 and 2.5 Å, and to H within 2.45, 2.2 and 2.25, and H to O within 1.3.", "film's_making": "The film is modelled by 8 cubic, periodic and stoichiometric cells of 168 atoms, with no surface and no hydrogen of their own. A learned potential cooled each from a melt, at 10 K/ps from 1,900 to 700 K, in a swollen box that it then released, which left it less dense, with wider voids. r²SCAN relaxed the cells to zero pressure, though a cube keeps a shear stress of about 1 GPa, and aged them: it put a vacancy (neutral, and +2) or a proton at each O, or a hydride beside each metal atom, relaxed, undid that and relaxed again, and kept any form that was over 0.04 eV lower with no O–O or metal–metal bond. A wider search can still find lower ones. A sputtered or ALD film isn't made so, and its structure may differ.", "known_errors": "Against PySCF's r²SCAN with all electrons in 11 small molecules, the gradients at In, Ga and Zn were on average 10 to 12% too small with the usual potentials, and 2 to 4% with semicore ones, which free the next s and p shells. With either they were about 4% too small at O, and 3% too large at H. In four cells of amorphous InGaZnO₄, semicore potentials raised In's by 10%, Ga's by 9% and Zn's by 4%. No value here is corrected for that. In five defects' cells with the usual potentials, a cutoff of 600 eV or four k-points moved an element's in r²SCAN by under 1% on average. No larger cell was tried, and no second code has repeated a film.", "lab_check": "Against seven measured couplings of Zn, Ga and O in crystalline oxides and hydroxides, r²SCAN's median miss was 20%, which misses our bar of 15%, LAK's 20% and HSE06's 18%. r²SCAN's were 20 to 26% too small at three Ga, 43% at the one Zn, and up to 17% too large at three O. With semicore potentials, which we tried afterwards, its median miss was 18%. We found none at In or H, or in a film.", "series": "Quadrupole couplings: single H atoms in oxygen vacancies in amorphous InGaZnO₄ of low density (5.53 g/cm³)", "cell": {"name": "cell 6, site 156, from a later search", "atoms_with_no_defect": "In24 Ga24 Zn24 O96", "side_Å": 13.27, "film's_density_g/cm³": 5.53}, "charge": "−1", "hydrogen_is": "H on metal", "metals_about_the_vacant_site_in_the_perfect_film": "In3Zn", "atoms_within_4_Å_of_the_defect_or_described_below,_by_their_numbers_in_this_cell,_xyz_in_Å": "the vacant site: -0.54 0.14 1.22; H 167: 0.00 0.00 0.00; Zn 61: 0.68 -1.38 0.53; In 23: 0.44 1.84 0.06; O 131: -1.58 2.19 0.62; In 5: -2.71 1.05 1.96; In 22: -1.61 -1.36 2.90; O 133: -1.02 -2.39 1.11; O 73: 1.32 -2.01 -1.25; O 101: 1.16 2.05 2.08; O 113: 2.47 1.12 -0.38; In 19: -0.16 1.53 3.66; O 94: 1.31 -2.03 2.22; O 95: -1.23 -0.86 -2.71; Zn 53: 2.60 -0.39 -1.70; O 85: -0.26 2.52 -1.87; O 117: -0.36 -0.40 4.32; Zn 58: -2.18 2.42 -1.14; In 10: -0.39 0.97 -3.30; O 142: -1.98 2.57 3.34; Ga 47: -2.71 -2.49 0.22; O 107: -3.55 -1.71 1.88; O 143: 1.60 0.25 -3.32; Zn 56: 3.12 1.31 1.55; In 3: -0.35 -2.74 -2.51; O 162: -3.61 -1.16 -0.78; Ga 25: -3.04 -0.57 -2.43", "about_this_form": ["In r²SCAN this form's highest filled level lies over the conduction edge or within 0.3 eV of it, so in a larger cell the band may take its electrons.", "Its H is bonded as at charge +1, and metals nearby trap the two further electrons. Except in Ga-rich films with no In, such forms nearly always lie over their site's form at +1 in HSE06, even with the Fermi level at the conduction edge."], "nuclei": [{"nucleus": "²H of atom 167", "is": "an H on metal", "neighbours_(and_how_many_O_each_metal_has)": "Zn at 1.63 Å (3 O), In at 1.89 Å (5 O); nearest O at 2.70 and 2.74 Å", "C_Q_MHz": {"r²SCAN": 0.075, "LAK": 0.078, "HSE06": 0.078}, "η": {"r²SCAN": 0.2, "LAK": 0.19, "HSE06": 0.2}}, {"nucleus": "¹⁷O of atom 94", "is": "the most changed O within 4 Å", "neighbours_(and_how_many_O_each_metal_has)": "Ga at 1.82 Å (4 O), Zn at 1.91 Å (3 O), Zn at 2.04 Å (5 O)", "from_the_defect_Å": 3.03, "in_the_perfect_film": "Ga at 1.83 Å (4 O), Zn at 2.05 Å (4 O), Zn at 2.08 Å (5 O), In at 2.30 Å (6 O)", "moved_from_there_Å": 0.3, "in_the_perfect_film_in_r²SCAN": {"C_Q_MHz": -3.7, "η": 0.35}, "C_Q_MHz": {"r²SCAN": 4.52, "LAK": 4.24, "HSE06": 4.66}, "η": {"r²SCAN": 0.95, "LAK": 0.94, "HSE06": 0.99}}, {"nucleus": "⁶⁷Zn of atom 61", "is": "the nearest metal to an H on metal", "neighbours": "O at 1.91, 1.99 and 2.06 Å; H at 1.63 Å; nearest metal Zn at 2.71 Å", "from_the_defect_Å": 1.63, "in_the_perfect_film": "O at 1.94, 1.98, 2.05 and 2.07 Å; nearest metal Zn at 2.83 Å", "moved_from_there_Å": 0.15, "in_the_perfect_film_in_r²SCAN": {"C_Q_MHz": -21.9, "η": 0.64}, "C_Q_MHz": {"r²SCAN": -21.6, "LAK": -21.9, "HSE06": -22.7}, "η": {"r²SCAN": 0.82, "LAK": 0.84, "HSE06": 0.78}}, {"nucleus": "¹¹⁵In of atom 5", "is": "a metal with a share of the trapped electrons", "neighbours": "O at 2.09, 2.10 and 2.18 Å; nearest metal In at 2.81 Å", "from_the_defect_Å": 2.47, "in_the_perfect_film": "O at 2.06, 2.10, 2.13, 2.14 and 2.40 Å; nearest metal Ga at 3.22 Å", "moved_from_there_Å": 0.23, "s_electrons_gained_in_r²SCAN": 0.15, "in_the_perfect_film_in_r²SCAN": {"C_Q_MHz": -310, "η": 0.8}, "C_Q_MHz": {"r²SCAN": 289, "LAK": 290, "HSE06": 307}, "η": {"r²SCAN": 0.44, "LAK": 0.52, "HSE06": 0.51}}, {"nucleus": "¹¹⁵In of atom 22", "is": "a metal with a share of the trapped electrons", "neighbours": "O at 2.12, 2.14, 2.15 and 2.22 Å; nearest metal In at 2.81 Å", "from_the_defect_Å": 2.49, "in_the_perfect_film": "O at 2.06, 2.07, 2.16, 2.17, 2.30 and 2.40 Å; nearest metal Zn at 2.86 Å", "moved_from_there_Å": 0.53, "s_electrons_gained_in_r²SCAN": 0.09, "in_the_perfect_film_in_r²SCAN": {"C_Q_MHz": 206, "η": 0.82}, "C_Q_MHz": {"r²SCAN": 284, "LAK": 285, "HSE06": 302}, "η": {"r²SCAN": 0.56, "LAK": 0.53, "HSE06": 0.55}}], "other_atoms_within_4_Å": {"columns": "the atom (and its neighbours), its distance from the defect in Å, C_Q in MHz in the perfect film in r²SCAN, the same here in r²SCAN, LAK and HSE06, and η here in r²SCAN", "rows": ["In 23 (5 O and 1 H, was 6 O) 1.89 214 -103 -100 -111 0.94", "O 131 (In2Zn) 2.38 2.01 2.81 2.58 3.01 0.77", "O 133 (InGaZn2) 2.57 -3.68 -2.25 -2.18 -2.32 0.32", "O 73 (InGaZn2) 2.70 2.70 2.21 2.09 2.35 0.33", "O 101 (In3Zn) 2.70 -2.94 -2.81 -2.61 -2.97 0.48", "O 113 (In2Zn2) 2.74 1.47 1.22 1.13 1.23 0.94", "In 19 (4 O) 2.84 -127 115 114 -125 0.98", "O 95 (In2Ga) 3.10 4.91 5.30 4.76 5.59 0.18", "Zn 53 (4 O, was 5 O) 3.13 -17.7 -16.4 -16.8 -17.0 0.53", "O 85 (In3Zn) 3.15 2.01 -2.36 -2.24 -2.52 0.80", "O 117 (In2Zn) 3.16 5.38 5.16 4.59 5.37 0.63", "Zn 58 (4 O) 3.45 31.0 27.4 27.9 28.1 0.58", "In 10 (5 O, was 4 O) 3.46 -187 -179 -177 -190 0.50", "O 142 (In2Ga) 3.53 4.78 4.73 4.44 4.83 0.46", "Ga 47 (5 O, was 4 O) 3.55 -13.5 -5.4 -5.4 -5.5 0.65", "O 107 (InGaZn, was In2Zn) 3.59 4.80 3.46 3.29 3.69 0.71", "O 143 (InGaZn) 3.70 5.13 5.43 4.96 5.68 0.48", "Zn 56 (4 O) 3.72 -23.7 -28.0 -28.2 -29.2 0.79", "In 3 (5 O) 3.73 177 115 113 123 0.50", "O 162 (InGa2) 3.87 5.63 5.51 5.06 5.79 0.28", "Ga 25 (4 O) 3.93 7.5 -8.7 -8.7 -9.0 0.94"]}, "run_times": ["r²SCAN ground state, with core levels and field gradients, in VASP, 2 runs (168 atoms): 539 to 847 s each on 16 vCPUs (Intel Xeon).", "LAK ground state, with core levels and field gradients, in VASP (168 atoms): 726 s on 16 vCPUs (Intel Xeon).", "HSE06 ground state, with core levels and field gradients, in VASP (168 atoms): 3,218 s on 16 vCPUs (AMD EPYC)."]}